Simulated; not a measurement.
{"formula": "SmMn2Ge2", "space_group": "I4/mmm", "property": "electric field gradients and quadrupole couplings", "method": {"name": "r²SCAN", "program": "our DFT code", "known_error": "In our tests on 74 crystals, none a known magnet or with a U, 83 quadrupole couplings lay typically 10% from the measured ones, but small ones can be far off, and in four salts with nearly degenerate d orbitals Fe's Mössbauer splittings were mostly 1.6 to 3 times too large."}, "notes": ["The gradients are for atoms at rest. Vzz is the tensor's principal value of largest size. A coupling is the size of eQVzz/h, for the isotope's tabulated quadrupole moment Q (Stone, IAEA, INDC(NDS)-0833, 2021).", "In our tests on five metals of lanthanides with 4f in the core, each relaxed in both codes, our DFT code's and VASP's gradients at atoms other than the lanthanide and Pt differed by up to a quarter, and small ones and their asymmetries by more.", "Any hyperfine field from the 4f moments of Sm is left out.", "The remaining notes are on the crystal's structure and ground state.", "Sm is calculated as trivalent, with its 4f electrons held in the core, so their moment and levels are left out. Its PAW file is pslibrary's, regenerated with an added f projector that was set by agreement with VASP.", "r²SCAN can give a metal moments that are too large, or that the real one lacks, and can choose the wrong order.", "r²SCAN's large moments on Mn made several metals' volumes over 5% too large in our tests."], "caution": "Some of these results are doubtful; see the notes after them.", "structure": {"cell": {"a": 4.128, "c": 10.905}, "sites": [["Sm", "2a", 0, 0, 0], ["Mn", "4d", 0, 0.5, 0.25], ["Ge", "4e", 0, 0, 0.3831]], "relaxed_in": "r²SCAN", "starting_structure": "a calculated one from the Materials Project"}, "values": {"sites": {"Sm": {"Vzz_1e21_V_per_m2": null}, "Mn": {"Vzz_1e21_V_per_m2": 0.14, "asymmetry": 0.26, "Vzz_axis": "at right angles to c", "isotope": "55Mn", "quadrupole_coupling_size_MHz": 1.12, "highest_NQR_line_MHz": 0.331}, "Ge": {"Vzz_1e21_V_per_m2": 10.0, "asymmetry": 0.0, "isotope": "73Ge", "quadrupole_coupling_size_MHz": 47.4, "highest_NQR_line_MHz": 7.9}}}, "ground_state": {"method": "r²SCAN", "program": "our DFT code", "energy_above_hull_meV_per_atom": 0, "magnetic_order_without_4f_moments": "antiferromagnetic"}, "notes_on_the_results": {"notes": ["In 10²¹ V/m², Vzz comes out as −1.64 (asymmetry 0.00) at Sm. That isn't given as a value, since the 4f electrons are frozen as a round shell, which leaves out their own gradient.", "By Löwdin's projections, Mn's d orbitals hold 5.61 electrons, and dxy + dx²−y² − (dxz + dyz)/2 − dz² is +0.02, with z along the axis of Vzz. These counts move charge from anions to cations, so they compare only between sites with like neighbours, and to about 0.03 electron. A positive imbalance makes Vzz more positive, but uneven p orbitals, which aren't counted, often outweigh it.", "At Ge, a coarser mesh of k-points may change the gradient by up to a quarter, or by 0.04 × 10²¹ V/m² where it is small.", "The gradients are those of the magnetic state, whose order, uneven filling of the orbitals or slight distortion can give a site a gradient or an asymmetry that the structure's symmetry forbids. Where it makes a site's atoms differ, the largest is given. Vzz runs from −1.64 to −0.95 at Sm and from +9.30 to +10.00 at Ge. An NQR line leaves out the hyperfine field of that order, which would split it.", "The remaining notes are on the crystal's structure and ground state.", "In its magnetic order, a distortion shifts atoms by up to 0.03 Å, which is averaged out in the structure that is given."]}, "run_times": {"this_property": ["Our DFT code, r²SCAN single point with electric field gradients, 2 runs (20 atoms, spin-polarised): 35 s (484 k-points) and 36 s (288 k-points) on 16 vCPUs (AMD EPYC).", "Our DFT code, r²SCAN single point (20 atoms, 288 k-points, spin-polarised): 59 s on 16 vCPUs (AMD EPYC).", "Together these used 35 vCPU-minutes."]}}